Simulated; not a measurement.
{"formula": "KGdTe2", "space_group": "R-3m", "property": "band gap", "method": {"name": "HSE06, without phonons or spin–orbit coupling, but for the values that name the coupling", "program": "dft", "known_error": "In our tests on 150 semiconductors to which it gave 1 to 4 eV, HSE06 missed the measured gap by 0.3 eV on average, and was up to about 1 eV too narrow in ionic ones."}, "notes": ["Whether the gap is direct is judged in the zone of the magnetic cell, which is twice as large as the crystal's primitive cell and folds its bands.", "That is with the moments along c, and is only an estimate, since a magnet's band edges may be other states in the two methods.", "The remaining notes are on the crystal's structure and ground state.", "r²SCAN+rVV10 can choose the wrong magnetic order, or give one to a crystal that really has none."], "values": {"band_gap_eV": 1.94, "gap_type": "direct", "least_direct_gap_eV": 1.94, "band_gap_with_spin_orbit_eV": 1.67}, "structure": {"cell": {"a": 4.501, "c": 24.287}, "sites": [["K", "3a", 0, 0, 0], ["Gd", "3b", 0, 0, 0.5], ["Te", "6c", 0, 0, 0.2378]], "relaxed_in": "r²SCAN+rVV10", "starting_structure": "a measured one from the Crystallography Open Database"}, "ground_state": {"method": "r²SCAN+rVV10", "program": "dft", "energy_above_hull_meV_per_atom": 0, "band_gap_eV": 1.61, "band_gap_with_spin_orbit_eV": 1.35, "magnetic_order": "antiferromagnetic"}, "notes_on_the_results": {"notes": ["The gap with spin–orbit coupling is HSE06's, less the 0.27 eV that the coupling takes from the gap in r²SCAN+rVV10 on this structure."]}, "run_times": {"this_property": ["HSE06 single point with band energies (8 atoms, 45 k-points, bands at 7 k-points, spin-polarised): 42 s on 16 vCPUs (AMD EPYC).", "PBEsol+U single point (8 atoms, 12 k-points, spin-polarised): 7 s on 4 vCPUs (AMD EPYC).", "HSE06 single point (8 atoms, 45 k-points, spin-polarised): 2.0 min on 16 vCPUs (Intel Xeon).", "Together these used 43 vCPU-minutes."]}}